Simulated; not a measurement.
{"material": "NbIr₃ on CdZnTe₂(001)", "family": "metallic compounds on III–V and II–VI semiconductors", "design": {"semiconductor": "CdZnTe2", "face": "(001)", "contact": "NbIr3"}, "name": "NbIr₃ on CdZnTe₂(001)", "semiconductor": "CdZnTe2", "semiconductor_face": "(001)", "contact": "NbIr3", "contact_structure": "relaxed from COD 1538111", "contact_space_group": "Pm-3m", "spin": "none, so any magnetic order is left out", "terminating_element": null, "segregated_element": null, "method": "Periodic cells of alternating semiconductor and contact, each with two interfaces and its own orientation of the contact, which takes the strain. The learned potential PET-MAD chose each cell's endings and arrangement. Our DFT code then relaxed all but the semiconductor's middle in r²SCAN (PAW, 480 eV). A barrier joins r²SCAN's Fermi level to the bulk's HSE06 band edges through the electrostatic potential in that middle, with spin–orbit coupling in the valence edge. It and the interface energy are means of the cell's two interfaces. The interface energy is against the bulk semiconductor and the strained contact, whose strain energy is the learned potential's, at the chemical potentials given, which are in the middle of any range that is left free, and against the pure element for any added atoms. That with no reservoir has each cell at the potentials that favour it least, of those that the two crystals allow with the difference between the two mixed elements held as given. A relaxation has settled once its forces are under 0.12 eV/Å and the next step promises under 0.03 eV, or once they are under 0.35 eV/Å and two steps have gained under 0.03 eV.", "check_against_measurements": {"summary": "This method failed its comparison with measurements on such contacts. Against 47 published barriers of cleanly laid contacts on III–V crystals, nearly all pure metals and two on an antimony-covered face, it was 0.30 eV off (root mean square), and 0.19 eV too low on average. The difference between two contacts on one crystal was 0.22 eV off, which is worse than the 0.17 eV of predicting none, though the difference between two semiconductors under one metal did beat that. These compounds, the ordered alloys and interface energies are unchecked. So these values are this method's, and aren't known to be a real contact's.", "properties": {}}, "notes": ["with one cell, the barrier is that of the arrangement found, and another search could give a different one", "every interface is clean and at 0 K; the search lets the outer 3 to 4 Å of each crystal mix, which for a reactive metal can take up most or all of the contact, as that may be only 11 Å thick", "the search is short and can miss the lowest arrangement, and the barriers have no image lowering or band bending", "the k-mesh is shifted to leave out the zone's centre, so states at a band's very edge aren't sampled; a negative barrier means that the Fermi level lies in the band, and its size is rough", "VASP supplied the band edges' small steps from the k-mesh to the true extrema, and the spin–orbit shift", "the two mixed elements' chemical potentials differ as the energies of formation of CdTe and ZnTe do, or as nearly as the contact allows", "CdZnTe₂ is an ordered crystal, which stands for the alloy with equal parts", "a parent compound's calculated gap is 0.2 to 0.4 eV too narrow, so this crystal's is probably narrower than the real alloy's", "the comparison with measurements above has no II–VI crystal; in a separate one, electron barriers on ZnS, ZnTe and CdTe were nearly 0.4 eV too low"], "caution": "Some of these results are doubtful; see the notes after them.", "electron_barrier_eV": 0.77, "hole_barrier_eV": 0.7, "hse06_band_gap_eV": 1.48, "interface_energy_J_per_m2": 1.02, "interface_energy_with_no_reservoir_J_per_m2": 1.76, "values_are": "means over the cells", "cells_without_a_result": 0, "barrier_standard_error_eV": 0.14, "barrier_standard_error_is": "from the 0.14 eV by which such a contact's cells usually scatter", "chemical_potentials_against_the_elements_eV": {"Cd": -0.56, "Zn": -0.56, "Te": -0.56, "Nb": -1.35, "Ir": -0.45}, "cells": [{"contact_face": "(100)", "contact_strains_percent": [2.5, 2.5], "area_angstrom2": 79.8, "formula": "Cd15Ir54Nb15Te37Zn16", "electron_barrier_eV": 0.77, "hole_barrier_eV": 0.7, "interface_energy_J_per_m2": 1.02, "depth_of_the_deepest_atom_whose_bonding_differs_from_the_bulks_angstrom": 3.5, "k_mesh": [4, 4, 1], "largest_force_eV_per_angstrom": 0.097, "relaxation_settled": true, "thickest_mixed_layer_angstrom": 0.1, "contact_atoms": 69, "contact_atoms_over_3.6_angstrom_from_the_semiconductors": 45, "structure_from_the_learned_potential": {"lattice_angstrom": [[8.936, 0.0, 0.0], [0.0, 8.936, 0.0], [-0.611, 0.751, 41.066]], "species": ["Ir", "Ir", "Ir", "Ir", "Ir", "Nb", "Nb", "Nb", "Nb", "Nb", "Ir", "Ir", "Ir", "Ir", "Ir", "Ir", "Ir", "Ir", "Ir", "Ir", "Te", "Te", "Te", "Te", "Cd", "Cd", "Cd", "Te", "Te", "Te", "Te", "Zn", "Zn", "Zn", "Zn", "Te", "Te", "Te", "Te", "Cd", "Cd", "Cd", "Cd", "Te", "Te", "Te", "Te", "Zn", "Zn", "Zn", "Zn", "Te", "Te", "Te", "Te", "Cd", "Cd", "Cd", "Cd", "Te", "Te", "Te", "Te", "Zn", "Zn", "Zn", "Zn", "Te", "Te", "Te", "Te", "Cd", "Cd", "Cd", "Cd", "Te", "Te", "Te", "Te", "Zn", "Zn", "Te", "Te", "Te", "Te", "Te", "Zn", "Ir", "Ir", "Ir", "Ir", "Ir", "Ir", "Ir", "Ir", "Ir", "Zn", "Nb", "Nb", "Nb", "Nb", "Ir", "Ir", "Nb", "Ir", "Ir", "Ir", "Ir", "Ir", "Ir", "Ir", "Ir", "Ir", "Ir", "Ir", "Ir", "Ir", "Nb", "Nb", "Nb", "Nb", "Nb", "Ir", "Ir", "Ir", "Ir", "Ir", "Ir", "Ir", "Ir", "Ir", "Ir", "Ir", "Ir", "Ir", "Ir", "Ir"], "cartesian_positions_angstrom": [[0.349, 6.771, -16.442], [3.91, 8.56, -16.404], [7.484, 1.413, -16.4], [2.137, 3.209, -16.394], [5.707, 4.983, -16.394], [1.228, 0.529, -16.361], [6.59, 7.67, -16.356], [8.382, 4.095, -16.354], [4.809, 2.31, -16.349], [3.026, 5.893, -16.352], [1.218, 5.035, -14.574], [8.392, 8.536, -14.577], [7.527, 5.902, -14.572], [2.103, 7.671, -14.572], [3.019, 1.425, -14.532], [5.682, 0.515, -14.532], [6.608, 3.176, -14.522], [3.935, 4.102, -14.522], [0.332, 2.3, -14.524], [4.81, 6.783, -14.522], [2.091, 3.282, -12.816], [5.808, 5.015, -12.782], [7.49, 1.307, -12.773], [3.831, 8.548, -12.763], [0.377, 6.793, -12.546], [6.557, 6.421, -10.13], [2.273, 2.358, -9.984], [0.23, 6.704, -9.528], [4.84, 2.216, -9.342], [8.633, 2.25, -9.311], [4.059, 6.69, -9.251], [0.003, 0.041, -7.854], [0.016, 4.426, -7.836], [4.478, 0.005, -7.845], [4.472, 4.436, -7.847], [6.702, 8.936, -6.376], [6.702, 4.468, -6.376], [2.234, 0.0, -6.376], [2.234, 4.468, -6.376], [6.702, 6.702, -4.653], [6.702, 2.234, -4.653], [2.234, 6.702, -4.653], [2.234, 2.234, -4.653], [8.936, 6.702, -2.929], [0.0, 2.234, -2.929], [4.468, 6.702, -2.929], [4.468, 2.234, -2.929], [0.0, 0.0, -1.464], [0.0, 4.468, -1.464], [4.468, 0.0, -1.464], [4.468, 4.468, -1.464], [6.702, 8.936, 0.0], [6.702, 4.468, 0.0], [2.234, 0.0, 0.0], [2.234, 4.468, 0.0], [6.702, 6.702, 1.724], [6.702, 2.234, 1.724], [2.234, 6.702, 1.724], [2.234, 2.234, 1.724], [8.936, 6.702, 3.447], [0.0, 2.234, 3.447], [4.468, 6.702, 3.447], [4.468, 2.234, 3.447], [0.0, 0.0, 4.912], [0.0, 4.468, 4.912], [4.468, 0.0, 4.912], [4.468, 4.468, 4.912], [6.702, 8.936, 6.376], [6.702, 4.468, 6.376], [2.234, 0.0, 6.376], [2.234, 4.468, 6.376], [6.7, 6.7, 8.092], [6.716, 2.244, 8.154], [2.221, 6.703, 8.058], [2.26, 2.241, 8.126], [4.433, 6.573, 9.794], [0.016, 6.765, 9.803], [0.035, 1.921, 9.878], [4.462, 2.499, 10.012], [0.252, 4.354, 10.412], [4.244, 0.034, 10.458], [1.362, 4.092, 13.198], [3.306, 0.205, 13.221], [6.988, 2.108, 13.29], [5.192, 5.814, 13.309], [8.637, 7.554, 13.35], [4.078, 2.992, 13.46], [5.992, 3.945, 15.07], [3.309, 4.851, 15.069], [5.105, 1.255, 15.083], [8.683, 3.053, 15.11], [0.627, 5.748, 15.119], [4.208, 7.53, 15.118], [1.507, 8.433, 15.123], [7.778, 0.37, 15.133], [6.897, 6.634, 15.137], [2.311, 2.121, 15.192], [7.782, 4.831, 16.936], [2.408, 6.643, 16.94], [5.976, 8.416, 16.956], [4.251, 3.086, 16.97], [5.073, 5.717, 16.968], [6.869, 2.168, 16.977], [0.548, 1.234, 17.021], [1.537, 3.952, 16.986], [3.318, 0.388, 16.99], [8.69, 7.522, 17.002], [0.627, 5.725, 18.914], [5.97, 3.949, 18.908], [2.418, 2.169, 18.907], [7.776, 0.383, 18.92], [4.196, 7.533, 18.913], [8.667, 3.057, 18.912], [5.092, 1.283, 18.916], [1.524, 8.421, 18.919], [6.878, 6.627, 18.906], [3.312, 4.839, 18.913], [7.778, 4.852, 20.833], [4.195, 3.06, 20.837], [0.629, 1.281, 20.832], [5.975, 8.413, 20.834], [2.415, 6.631, 20.83], [1.525, 3.946, 20.827], [6.877, 2.167, 20.829], [3.308, 0.38, 20.827], [8.666, 7.516, 20.819], [5.092, 5.739, 20.821], [0.629, 5.736, 22.713], [5.991, 3.951, 22.734], [2.407, 2.173, 22.739], [7.768, 0.382, 22.715], [4.2, 7.529, 22.73], [8.67, 3.063, 22.733], [5.09, 1.268, 22.735], [1.522, 8.423, 22.71], [6.878, 6.629, 22.716], [3.314, 4.854, 22.736]]}, "structure_relaxed_in_r2scan": {"lattice_angstrom": [[8.936, 0.0, 0.0], [0.0, 8.936, 0.0], [-0.61, 0.744, 41.028]], "species": ["Ir", "Ir", "Ir", "Ir", "Ir", "Nb", "Nb", "Nb", "Nb", "Nb", "Ir", "Ir", "Ir", "Ir", "Ir", "Ir", "Ir", "Ir", "Ir", "Ir", "Te", "Te", "Te", "Te", "Cd", "Cd", "Cd", "Te", "Te", "Te", "Te", "Zn", "Zn", "Zn", "Zn", "Te", "Te", "Te", "Te", "Cd", "Cd", "Cd", "Cd", "Te", "Te", "Te", "Te", "Zn", "Zn", "Zn", "Zn", "Te", "Te", "Te", "Te", "Cd", "Cd", "Cd", "Cd", "Te", "Te", "Te", "Te", "Zn", "Zn", "Zn", "Zn", "Te", "Te", "Te", "Te", "Cd", "Cd", "Cd", "Cd", "Te", "Te", "Te", "Te", "Zn", "Zn", "Te", "Te", "Te", "Te", "Te", "Zn", "Ir", "Ir", "Ir", "Ir", "Ir", "Ir", "Ir", "Ir", "Ir", "Zn", "Nb", "Nb", "Nb", "Nb", "Ir", "Ir", "Nb", "Ir", "Ir", "Ir", "Ir", "Ir", "Ir", "Ir", "Ir", "Ir", "Ir", "Ir", "Ir", "Ir", "Nb", "Nb", "Nb", "Nb", "Nb", "Ir", "Ir", "Ir", "Ir", "Ir", "Ir", "Ir", "Ir", "Ir", "Ir", "Ir", "Ir", "Ir", "Ir", "Ir"], "cartesian_positions_angstrom": [[0.348, 6.775, -16.422], [3.911, 8.566, -16.414], [7.489, 1.419, -16.412], [2.138, 3.216, -16.411], [5.706, 4.992, -16.41], [1.228, 0.51, -16.306], [6.61, 7.669, -16.314], [8.388, 4.105, -16.317], [4.811, 2.313, -16.322], [3.015, 5.896, -16.309], [1.229, 5.011, -14.584], [8.377, 8.552, -14.576], [7.509, 5.884, -14.579], [2.121, 7.675, -14.576], [3.024, 1.421, -14.558], [5.695, 0.52, -14.564], [6.605, 3.193, -14.555], [3.927, 4.103, -14.554], [0.338, 2.309, -14.556], [4.814, 6.783, -14.551], [2.106, 3.278, -12.818], [5.79, 5.011, -12.791], [7.494, 1.336, -12.795], [3.85, 8.56, -12.784], [0.374, 6.787, -12.556], [6.562, 6.458, -10.124], [2.269, 2.333, -9.966], [0.24, 6.706, -9.535], [4.849, 2.22, -9.354], [8.619, 2.247, -9.325], [4.05, 6.691, -9.282], [0.0, 0.05, -7.857], [0.014, 4.415, -7.842], [4.476, 0.006, -7.862], [4.472, 4.439, -7.861], [6.702, 8.936, -6.376], [6.702, 4.468, -6.376], [2.234, 0.0, -6.376], [2.234, 4.468, -6.376], [6.702, 6.702, -4.653], [6.702, 2.234, -4.653], [2.234, 6.702, -4.653], [2.234, 2.234, -4.653], [8.936, 6.702, -2.929], [0.0, 2.234, -2.929], [4.468, 6.702, -2.929], [4.468, 2.234, -2.929], [0.0, 0.0, -1.464], [0.0, 4.468, -1.464], [4.468, 0.0, -1.464], [4.468, 4.468, -1.464], [6.702, 8.936, 0.0], [6.702, 4.468, 0.0], [2.234, 0.0, 0.0], [2.234, 4.468, 0.0], [6.702, 6.702, 1.724], [6.702, 2.234, 1.724], [2.234, 6.702, 1.724], [2.234, 2.234, 1.724], [8.936, 6.702, 3.447], [0.0, 2.234, 3.447], [4.468, 6.702, 3.447], [4.468, 2.234, 3.447], [0.0, 0.0, 4.912], [0.0, 4.468, 4.912], [4.468, 0.0, 4.912], [4.468, 4.468, 4.912], [6.702, 8.936, 6.376], [6.702, 4.468, 6.376], [2.234, 0.0, 6.376], [2.234, 4.468, 6.376], [6.684, 6.701, 8.086], [6.713, 2.242, 8.152], [2.217, 6.704, 8.053], [2.256, 2.241, 8.127], [4.426, 6.572, 9.794], [0.004, 6.786, 9.798], [0.031, 1.916, 9.878], [4.459, 2.51, 10.026], [0.204, 4.362, 10.319], [4.26, 0.04, 10.443], [1.373, 4.092, 13.236], [3.31, 0.192, 13.259], [6.995, 2.11, 13.339], [5.189, 5.816, 13.356], [8.651, 7.557, 13.404], [4.081, 2.993, 13.483], [5.986, 3.94, 15.099], [3.311, 4.862, 15.076], [5.103, 1.249, 15.079], [8.682, 3.07, 15.122], [0.623, 5.733, 15.151], [4.212, 7.538, 15.151], [1.519, 8.417, 15.138], [7.789, 0.372, 15.158], [6.896, 6.632, 15.171], [2.292, 2.113, 15.19], [7.79, 4.833, 16.953], [2.414, 6.64, 16.947], [5.99, 8.422, 16.961], [4.243, 3.081, 16.99], [5.066, 5.726, 16.99], [6.869, 2.176, 16.982], [0.555, 1.237, 17.035], [1.535, 3.952, 17.004], [3.316, 0.386, 17.007], [8.704, 7.52, 17.013], [0.626, 5.73, 18.919], [5.957, 3.94, 18.902], [2.423, 2.166, 18.892], [7.79, 0.385, 18.911], [4.202, 7.526, 18.913], [8.667, 3.054, 18.906], [5.091, 1.285, 18.91], [1.53, 8.41, 18.91], [6.878, 6.63, 18.907], [3.308, 4.841, 18.908], [7.78, 4.847, 20.835], [4.192, 3.053, 20.833], [0.632, 1.276, 20.827], [5.979, 8.411, 20.834], [2.417, 6.632, 20.838], [1.517, 3.95, 20.812], [6.879, 2.164, 20.817], [3.31, 0.374, 20.813], [8.671, 7.518, 20.808], [5.095, 5.742, 20.808], [0.623, 5.732, 22.698], [5.986, 3.946, 22.706], [2.407, 2.165, 22.707], [7.78, 0.38, 22.7], [4.205, 7.526, 22.699], [8.671, 3.05, 22.696], [5.09, 1.27, 22.704], [1.519, 8.42, 22.695], [6.879, 6.631, 22.695], [3.312, 4.846, 22.702]]}}], "notes_on_the_results": {"notes": ["in cell 1 the two interfaces together are rich in the semiconductor's anions, as the search could choose among a face's endings and add atoms; a real contact with fewer to draw on could have another barrier", "the search could add or remove atoms at the chemical potentials given, as if from a reservoir, and the interface energy includes what that gained; had the two crystals been their only source, with pure elements left over or the alloy's proportions shifted, the same cells would give 1.76 J/m², or less if those elements reacted in turn", "along (001) this ordered alloy is a stack of pure planes, and the search tried only three of each face's four endings, so which parent compound's layer meets the contact, and a surplus of up to a plane, may come from that limit or from only a slight preference"]}, "run_times": ["structure search with the learned potential PET-MAD (137 atoms): 707 s on 16 vCPUs (AMD EPYC).", "r²SCAN relaxation in our DFT code (137 atoms): 244 s on 16 vCPUs (AMD EPYC).", "r²SCAN single point in our DFT code (137 atoms): 483 s on 60 vCPUs (AMD EPYC)."]}